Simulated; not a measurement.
{"material": "amorphous Zr₅₆Hf₄₄ oxide", "family": "amorphous high-κ oxides", "design": {"base": "Zr", "second": "Hf", "second_percent": 44, "third": null, "third_percent": 0, "fourth": null, "fourth_percent": 0, "nitrogen": 0}, "nominal_atomic_percent": {"Hf": 14.67, "O": 66.67, "Zr": 18.67}, "method": "One cell of this glass, which learned potentials quenched from the melt and DFT then relaxed. One cell's values scatter about the glass's. Springs kept the hot anions from pairing. So fast a quench leaves more disorder than a real glass has, and the composition may really crystallise or unmix. VASP then calculated the cells in r²SCAN+rVV10 at one k-point, without spin. A cell counts as relaxed if no force is over 0.15 eV/Å. A learned potential proposes how the ions follow a strain or a field, and directions in which it slides are pinned. That can leave one cell's modulus a fifth too high. The moduli are Voigt's averages, an upper bound. Neighbours are counted within 1.32 times the cation's usual distance to its three nearest anions, and their means are over the cations. The mean bond length averages each kind of bond's median. The formation energy is from the elements' crystals and molecules, whose runs had their own cutoff and k-meshes, with no correction. The electrons' responses are plain r²SCAN's. The spectrum is of independent electrons on a finer mesh, with the empty bands raised by HSE06's shift. Tauc's line is fitted where α is 30,000 to 200,000 per cm, and no gap is given where it ends well below the cells' lowest transitions. The index is at 633 nm, from ε∞ in a finite field, with that spectrum's dispersion.", "check_against_measurements": {"summary": "Against measurements on dense films and bulk glasses of oxides and oxynitrides, this method's mean error, and its root-mean-square error in a change, were: density 1% low and 5% (45 cases); Young's modulus 18% low and 21% (29 cases); index 1% high and 3% (34 cases); dielectric constant κ 3% low and 37% (76 cases); Tauc gap 13% low and 23% (31 cases, and 1 with no value). Over amorphous materials of all sorts, they were 1% high and 2% for 50 bond lengths, and 1% high and 13% for 53 coordination numbers. No formation energy or thermal conductivity was compared.", "properties": {"density": {"bar": "met", "least_change_taken_as_resolved": "12%"}, "Young's modulus": {"bar": "missed, with an error in a change of 21% (23% among films), against a bar of 11% and 64% for predicting no change", "least_change_taken_as_resolved": "26%"}, "refractive index": {"bar": "missed, with an error in a change of 4.1% among films, against a bar of 3.5% and 19% for predicting no change", "least_change_taken_as_resolved": "7%"}, "dielectric constant κ": {"bar": "missed, with an error in a change of 37% (45% among films), against a bar of 15% and 90% for predicting no change", "least_change_taken_as_resolved": "57%"}, "Tauc gap": {"bar": "missed, with an error in a change of 23%, against a bar of 9% and 39% for predicting no change", "least_change_taken_as_resolved": "26%"}, "mean bond length": {"bar": "missed, with an error in a change of 2.7% among films, against a bar of 2% and 22% for predicting no change", "least_change_taken_as_resolved": "4%"}, "mean coordination number": {"bar": "missed, with an error in a change of 13% (15% among films), against a bar of 10% and 69% for predicting no change", "least_change_taken_as_resolved": "17%"}}}, "known_limit": "In the comparison with measurements, five of nine films with much La or Zr had a calculated κ of 1.6 to 1.8 times the measured one, though two of LaLuO₃ had a third too little. So a rise in κ that comes from adding either may not be real.", "atoms_in_the_cell": {"Hf": 15, "O": 68, "Zr": 19}, "density_g_per_cm3": 7.096, "youngs_modulus_gpa": 128.524, "mean_coordination": 6.382, "mean_bond_length_angstrom": 2.125, "formation_energy_ev_per_atom": -3.654, "bulk_modulus_gpa": 123.539, "shear_modulus_gpa": 48.441, "failures": [], "structure_from_the_learned_potential": {"cubic_cell_side_angstrom": 10.906, "positions_angstrom": {"Hf": [[3.117, 7.484, 5.119], [3.389, 10.621, 8.701], [5.685, 0.88, 0.298], [4.454, 1.506, 3.876], [5.81, 6.702, 6.771], [9.999, 8.791, 1.33], [3.63, 3.319, 6.954], [9.858, 3.106, 9.221], [4.391, 6.604, 1.738], [6.451, 4.485, 9.156], [9.206, 3.717, 4.019], [8.098, 10.443, 8.603], [9.067, 9.487, 4.211], [1.799, 4.076, 3.277], [8.679, 6.791, 9.467]], "O": [[7.473, 0.595, 7.105], [7.872, 3.195, 8.465], [5.12, 0.205, 2.116], [7.233, 4.026, 4.947], [9.958, 9.747, 8.096], [5.626, 3.85, 7.368], [3.851, 5.348, 0.097], [4.436, 10.189, 10.631], [1.813, 7.037, 6.867], [2.074, 0.233, 10.159], [0.185, 1.826, 10.723], [10.071, 4.477, 7.402], [0.174, 8.903, 3.137], [8.228, 4.946, 2.529], [8.961, 10.296, 2.332], [1.364, 6.452, 9.66], [3.591, 1.541, 7.819], [6.861, 10.384, 10.222], [5.964, 6.671, 3.243], [8.845, 2.418, 2.631], [0.162, 4.919, 2.41], [4.552, 5.82, 5.488], [7.441, 8.404, 8.619], [1.796, 9.016, 5.216], [9.864, 5.53, 4.707], [0.251, 7.102, 1.296], [7.659, 5.792, 7.958], [10.411, 10.824, 5.031], [9.092, 0.949, 9.618], [10.032, 7.995, 5.433], [9.836, 5.344, 10.157], [3.649, 4.973, 2.812], [0.843, 3.959, 9.465], [0.32, 1.029, 2.337], [9.126, 2.452, 5.657], [5.352, 10.222, 8.025], [5.395, 6.493, 8.85], [2.901, 2.311, 2.751], [9.036, 3.157, 0.182], [0.304, 3.2, 4.31], [10.179, 7.084, 7.93], [7.377, 6.923, 5.685], [1.636, 3.592, 6.601], [7.327, 9.704, 5.022], [7.367, 5.578, 10.646], [5.906, 3.102, 10.644], [1.895, 1.11, 5.137], [5.595, 2.854, 2.703], [8.563, 7.856, 0.268], [1.757, 6.1, 4.199], [10.863, 1.754, 7.949], [4.774, 8.299, 6.16], [5.843, 7.851, 0.823], [1.919, 3.729, 1.121], [4.024, 3.298, 4.933], [5.843, 4.968, 1.636], [4.254, 10.566, 4.606], [3.747, 8.499, 8.873], [5.863, 1.503, 5.409], [3.18, 4.967, 8.172], [1.608, 10.1, 7.852], [3.297, 7.822, 0.534], [7.406, 1.367, 1.043], [10.485, 10.186, 0.088], [3.813, 1.845, 0.29], [3.651, 7.995, 3.152], [8.852, 7.681, 2.914], [2.347, 10.545, 2.069]], "Zr": [[3.321, 6.64, 9.498], [7.275, 2.55, 6.521], [7.445, 3.448, 1.309], [0.317, 2.015, 5.97], [5.733, 10.358, 5.972], [5.692, 8.709, 9.704], [0.603, 5.253, 0.275], [1.238, 10.624, 3.883], [9.082, 6.231, 6.393], [7.428, 6.672, 1.762], [0.235, 0.17, 9.237], [3.905, 9.499, 1.697], [0.504, 8.629, 6.878], [9.482, 1.114, 1.088], [10.894, 6.78, 3.429], [1.023, 5.19, 7.868], [4.16, 3.614, 1.151], [1.821, 1.461, 0.96], [5.567, 4.717, 3.934]]}}, "structure_relaxed_by_dft": {"cubic_cell_side_angstrom": 10.877, "positions_angstrom": {"Hf": [[3.123, 7.446, 5.127], [3.373, 10.594, 8.686], [5.681, 0.896, 0.268], [4.448, 1.504, 3.859], [5.804, 6.68, 6.783], [9.978, 8.76, 1.319], [3.604, 3.322, 6.928], [9.826, 3.093, 9.193], [4.361, 6.583, 1.73], [6.406, 4.478, 9.134], [9.176, 3.698, 4.014], [8.057, 10.403, 8.583], [9.06, 9.469, 4.193], [1.797, 4.055, 3.287], [8.648, 6.764, 9.43]], "O": [[7.448, 0.59, 7.08], [7.832, 3.188, 8.46], [5.145, 0.252, 2.106], [7.232, 4.046, 4.983], [9.912, 9.712, 8.063], [5.597, 3.866, 7.345], [3.781, 5.334, 0.103], [4.426, 10.175, 10.617], [1.829, 7.019, 6.876], [2.06, 0.211, 10.135], [0.185, 1.81, 10.668], [10.015, 4.465, 7.379], [0.169, 8.89, 3.128], [8.16, 4.926, 2.567], [8.933, 10.262, 2.316], [1.331, 6.447, 9.639], [3.591, 1.542, 7.792], [6.855, 10.331, 10.219], [5.931, 6.654, 3.24], [8.812, 2.404, 2.627], [0.149, 4.904, 2.418], [4.535, 5.81, 5.491], [7.396, 8.363, 8.595], [1.795, 8.973, 5.207], [9.847, 5.506, 4.695], [0.277, 7.084, 1.298], [7.609, 5.778, 7.929], [10.419, 10.795, 5.033], [9.051, 0.954, 9.575], [10.003, 7.967, 5.406], [9.811, 5.324, 10.106], [3.634, 4.964, 2.81], [0.846, 3.938, 9.432], [0.334, 1.001, 2.327], [9.1, 2.42, 5.643], [5.358, 10.218, 8.029], [5.373, 6.477, 8.876], [2.922, 2.318, 2.721], [9.063, 3.167, 0.202], [0.292, 3.165, 4.288], [10.139, 7.059, 7.905], [7.339, 6.917, 5.656], [1.614, 3.582, 6.563], [7.313, 9.686, 5.003], [7.365, 5.529, 10.634], [5.878, 3.097, 10.609], [1.944, 1.12, 5.083], [5.596, 2.876, 2.707], [8.545, 7.826, 0.257], [1.753, 6.061, 4.218], [10.848, 1.754, 7.919], [4.771, 8.285, 6.153], [5.842, 7.88, 0.878], [1.892, 3.702, 1.126], [4.004, 3.308, 4.909], [5.81, 4.981, 1.603], [4.252, 10.502, 4.536], [3.73, 8.496, 8.822], [5.824, 1.503, 5.401], [3.164, 4.953, 8.146], [1.602, 10.081, 7.811], [3.346, 7.832, 0.495], [7.397, 1.387, 1.005], [10.446, 10.143, 0.063], [3.8, 1.84, 0.264], [3.614, 7.953, 3.146], [8.838, 7.655, 2.908], [2.396, 10.521, 2.07]], "Zr": [[3.277, 6.644, 9.465], [7.255, 2.544, 6.517], [7.434, 3.46, 1.284], [0.312, 1.967, 5.933], [5.717, 10.321, 5.957], [5.654, 8.678, 9.706], [0.595, 5.223, 0.281], [1.292, 10.563, 3.871], [9.036, 6.203, 6.363], [7.4, 6.666, 1.755], [0.227, 0.167, 9.202], [3.975, 9.485, 1.744], [0.492, 8.607, 6.868], [9.461, 1.113, 1.087], [0.001, 6.764, 3.431], [1.011, 5.166, 7.836], [4.136, 3.604, 1.152], [1.816, 1.451, 0.949], [5.567, 4.711, 3.926]]}}, "run_times": ["melt and quench on the learned potential PET-MAD-S 1.6, 6 runs (102 atoms): 4,083 to 8,525 s each on 4 vCPUs (AMD EPYC, Intel Xeon).", "r²SCAN+rVV10 relaxation in VASP, 6 runs (102 atoms): 311 to 1,304 s each on 16 vCPUs (AMD EPYC, Intel Xeon).", "r²SCAN response to a field in VASP, 4 runs (102 atoms): 1,304 to 2,703 s each on 16 vCPUs (AMD EPYC, Intel Xeon).", "r²SCAN+rVV10 force constants in VASP, 4 runs (102 atoms): 494 to 635 s each on 16 vCPUs (AMD EPYC, Intel Xeon).", "r²SCAN+rVV10 elastic constants in VASP, 5 runs (102 atoms): 901 to 1,214 s each on 16 vCPUs (AMD EPYC, Intel Xeon).", "HSE06 levels in VASP, 4 runs (102 atoms): 177 to 217 s each on 16 vCPUs (AMD EPYC, Intel Xeon).", "r²SCAN optical spectrum in VASP, 4 runs (102 atoms): 683 to 1,118 s each on 16 vCPUs (AMD EPYC, Intel Xeon).", "r²SCAN+rVV10 elastic constants in VASP, with no result: 856 s on 16 vCPUs (AMD EPYC)."]}